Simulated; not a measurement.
{"material": "amorphous SiO₂/largely crystalline HfO₂ with an oxide layer of 50% B and 50% Lu", "family": "dipole layers between amorphous silica and largely crystalline hafnia", "design": {"dopant": "B", "codopant": "Lu", "share": 50}, "added_cations_1e14_per_cm2": {"B": 3.63, "Lu": 3.63}, "method": "Learned potentials made this structure. NEP89 quenched the two films, and PET-MAD relaxed them, and then, with every mass set to 25 u, melted the middle of the stack at 5000 K, held it at 3200 K for 4.5 ps, cooled it to 1400 K in 9 ps and then to 100 K, and relaxed it. r²SCAN at 500 eV (PAW, Γ point, dipole correction) then relaxed it for up to 12 steps, towards 0.12 eV/Å. Atoms tagged 0 stayed where the potentials put them, and those tagged 2 moved as one body. The undoped stacks' and crystalline oxides' values were calculated beforehand in the DFT code, with the same PAW files. A threshold shift is the vacuum step of a blank, which is the same stack with a layer of HfO₂, less this stack's.", "check_against_measurements": "This method missed its check: for six elements, differences between mean shifts were 0.32 V off, where 0.25 was allowed and predicting no change gives 0.44. That supports a large change's direction, and not its size. The other quantities are unchecked. No measured shift was compared for B. No measured shift was compared for Lu.", "limits": "There is no silicon channel, gate metal or fixed charge, and the layer was put at the interface by hand. The potentials have no explicit long-range electrostatics. PET-MAD's energies favour large dipoles more than r²SCAN's do, so it probably exaggerates differences between layers. The slab's free faces can set its gap. The melt's height is fixed by an assumed volume for each oxide, which the added thickness mostly repeats.", "note": "This is one small glass. Its step scatters from glass to glass by 0.6 to 1.2 V, depending on the layer, so only the mean of many is a prediction. A state's shares are as the DFT code divides it among the atoms, and another division would give other shares.", "zero_of_the_shifts": "The blank only adds HfO₂ to HfO₂, which should shift nothing, yet its vacuum step lies 0.26 ± 0.05 V from that of the stack with no layer, for an unknown cause. So the zero of these shifts is unsure by about that much, and those from the blank were mostly more negative than the measured ones. This layer's mean shift is negative from the blank and positive from the stack with no layer, so the calculation doesn't show which way it moves a threshold.", "threshold_shift_of_all_cells_V": {"mean": -0.141, "standard_error": 0.079, "cells": 125, "mean_from_the_stack_with_no_layer": 0.133}, "r2SCAN": {"vacuum_step_hafnia_less_silica_eV": -0.576, "slab_gap_eV": 4.313, "highest_filled_state_shares": {"O": 0.95, "Si": 0.0, "Hf": 0.05, "Lu": 0.0, "B": 0.0}, "lowest_empty_state_shares": {"O": 0.57, "Si": 0.04, "Hf": 0.13, "Lu": 0.24, "B": 0.01}, "threshold_shift_V": -1.064, "largest_force_left_eV_per_angstrom": 0.081, "dopants": {"B": {"effective_coordination_number": 2.93, "oxygen_bond_angstrom": 1.369, "share_of_its_oxygens_on_Si": 0.25, "share_of_its_oxygens_on_Hf": 0.67}, "Lu": {"effective_coordination_number": 4.88, "oxygen_bond_angstrom": 2.195, "share_of_its_oxygens_on_Si": 0.33, "share_of_its_oxygens_on_Hf": 0.67}}, "Si_O_Si_bridges": 44, "oxygens_on_one_Si": 8, "O_O_bonds": 0}, "HSE06_on_that_structure": {"vacuum_step_hafnia_less_silica_eV": -0.64, "slab_gap_eV": 5.402}, "structure_from_the_learned_potentials": {"cell_angstrom": [10.5, 10.5, 29.0], "elements": "O O Si O Si O Si O O O O Si O Si O O Si O O O O O O Si O O O O Si O O O Si Si Si O O Si O O Si O Si O O Si Si O O Si O Si Si O Si Si O O O O O O O O O O O Si O O Si Si O O Hf Hf O O O Hf Hf O O O O Hf Hf O Hf O Hf Hf O O O O O O O Hf Hf O O O O O O O O O Hf Hf O O O Hf Hf O O Hf O Hf O O O O Hf O Hf Hf O Hf Hf O O O O O Hf O Hf O O O O Lu O O B Lu B O Lu O O Lu B O O O B O O O", "tags": "00001100111011010101000000110000100001011011001110101111010001100100101011122122111212212221211121221111211112211212122221222111222112221212122111111111111111111111", "positions_angstrom": [[2.664, 7.051, 7.594], [5.564, 3.476, 8.066], [6.219, 0.589, 7.096], [2.446, 10.055, 9.006], [4.506, 4.159, 11.855], [6.582, 10.386, 10.667], [6.163, 3.412, 6.565], [1.375, 8.033, 5.562], [6.443, 2.429, 15.778], [6.696, 6.719, 10.193], [10.384, 7.541, 12.432], [8.824, 4.387, 7.383], [4.939, 5.691, 11.875], [7.01, 2.708, 12.292], [7.292, 1.156, 8.208], [0.981, 5.568, 11.102], [5.41, 6.345, 6.072], [4.085, 7.147, 9.912], [6.736, 7.254, 5.762], [0.52, 10.073, 10.505], [0.376, 8.959, 7.813], [8.032, 5.595, 8.063], [9.531, 3.603, 8.624], [0.558, 3.048, 8.646], [3.46, 4.846, 8.644], [6.916, 9.828, 6.361], [5.625, 3.406, 12.774], [7.041, 2.415, 10.709], [0.179, 8.973, 6.215], [4.008, 6.889, 5.378], [3.392, 2.081, 8.666], [5.607, 4.732, 5.748], [1.435, 4.066, 11.476], [7.649, 8.38, 6.553], [3.836, 6.4, 8.521], [9.908, 4.815, 6.243], [5.872, 1.86, 6.099], [9.765, 0.186, 11.245], [5.21, 6.528, 7.67], [1.226, 7.786, 9.986], [9.787, 2.705, 13.105], [7.77, 8.082, 8.164], [5.295, 7.009, 11.008], [9.267, 6.849, 10.09], [9.162, 8.438, 5.916], [3.307, 0.58, 8.043], [7.916, 6.804, 9.144], [10.049, 1.256, 12.411], [0.508, 3.654, 12.71], [0.934, 4.253, 6.137], [2.91, 4.038, 12.143], [4.21, 3.451, 8.93], [7.345, 1.031, 9.86], [8.108, 0.335, 15.452], [1.109, 9.224, 9.246], [6.826, 1.133, 14.901], [0.987, 2.714, 5.516], [4.652, 3.424, 10.448], [1.383, 4.032, 7.667], [1.86, 5.415, 5.504], [4.829, 0.07, 7.792], [1.169, 3.123, 10.162], [8.947, 0.843, 10.059], [2.594, 0.757, 6.588], [7.766, 3.491, 6.584], [8.412, 3.456, 12.659], [0.278, 0.039, 5.708], [2.464, 6.873, 5.974], [5.357, 8.216, 12.015], [0.528, 1.597, 7.897], [0.185, 6.931, 10.859], [1.073, 1.298, 6.367], [7.433, 3.857, 18.823], [8.133, 8.83, 17.42], [3.427, 5.322, 19.567], [2.325, 8.671, 23.202], [0.855, 8.674, 21.808], [3.986, 2.729, 17.391], [8.825, 8.682, 21.601], [2.327, 1.669, 23.201], [0.514, 2.733, 18.496], [2.93, 2.541, 15.372], [7.143, 1.371, 13.255], [1.179, 10.422, 23.622], [10.311, 10.201, 20.001], [2.326, 5.167, 23.199], [10.243, 3.42, 22.086], [5.974, 7.952, 15.47], [7.58, 5.172, 23.186], [3.624, 6.92, 23.571], [4.989, 6.921, 22.096], [4.962, 6.442, 16.314], [3.623, 10.42, 23.577], [10.097, 8.419, 15.537], [7.586, 10.344, 19.772], [2.078, 9.681, 19.277], [8.826, 1.671, 21.604], [9.899, 3.531, 19.914], [0.858, 5.17, 21.803], [4.987, 10.421, 22.098], [4.412, 9.377, 15.734], [4.225, 8.18, 17.426], [9.349, 1.444, 18.103], [4.729, 6.841, 20.005], [3.572, 8.675, 21.616], [8.214, 7.916, 13.578], [1.764, 4.552, 18.39], [4.537, 3.504, 19.984], [10.019, 6.919, 19.943], [6.101, 8.672, 21.802], [4.99, 3.42, 22.095], [2.579, 4.333, 16.379], [0.128, 8.943, 18.134], [6.103, 1.669, 21.809], [6.094, 1.803, 18.574], [10.244, 6.922, 22.084], [8.594, 8.68, 19.452], [8.876, 6.924, 23.554], [6.433, 10.419, 23.62], [7.578, 8.673, 23.187], [8.829, 5.173, 21.601], [9.555, 10.098, 16.581], [1.179, 3.421, 23.622], [8.874, 10.424, 23.564], [3.575, 1.668, 21.615], [0.467, 0.921, 15.993], [6.01, 3.54, 17.418], [4.335, 5.103, 17.748], [7.581, 1.67, 23.192], [10.241, 10.424, 22.089], [3.623, 3.417, 23.571], [4.044, 1.656, 19.356], [7.935, 1.716, 19.5], [6.103, 5.172, 21.801], [6.434, 3.425, 23.617], [1.182, 6.919, 23.617], [7.409, 7.079, 19.557], [8.874, 3.423, 23.557], [3.712, 8.548, 19.43], [3.575, 5.167, 21.615], [8.506, 5.496, 19.441], [0.857, 1.672, 21.806], [6.435, 6.923, 23.615], [4.659, 10.334, 19.941], [2.325, 6.989, 19.304], [6.697, 9.584, 12.629], [9.186, 6.006, 17.586], [8.94, 9.45, 12.002], [0.755, 9.643, 19.19], [8.062, 7.243, 16.029], [3.542, 1.859, 16.353], [6.643, 5.427, 16.487], [0.664, 6.707, 18.014], [3.735, 0.543, 16.61], [3.81, 5.371, 15.185], [1.221, 7.511, 14.586], [9.166, 8.256, 12.73], [9.825, 2.561, 14.694], [1.407, 6.047, 16.045], [0.661, 3.238, 16.496], [0.2, 2.204, 15.682], [2.086, 1.829, 19.062], [5.661, 0.015, 14.566], [2.944, 8.584, 14.787]]}, "structure_after_r2SCAN": {"cell_angstrom": [10.5, 10.5, 29.0], "elements": "O O Si O Si O Si O O O O Si O Si O O Si O O O O O O Si O O O O Si O O O Si Si Si O O Si O O Si O Si O O Si Si O O Si O Si Si O Si Si O O O O O O O O O O O Si O O Si Si O O Hf Hf O O O Hf Hf O O O O Hf Hf O Hf O Hf Hf O O O O O O O Hf Hf O O O O O O O O O Hf Hf O O O Hf Hf O O Hf O Hf O O O O Hf O Hf Hf O Hf Hf O O O O O Hf O Hf O O O O Lu O O B Lu B O Lu O O Lu B O O O B O O O", "tags": "00001100111011010101000000110000100001011011001110101111010001100100101011122122111212212221211121221111211112211212122221222111222112221212122111111111111111111111", "positions_angstrom": [[2.664, 7.051, 7.594], [5.564, 3.476, 8.066], [6.219, 0.589, 7.096], [2.446, 10.055, 9.006], [4.439, 4.118, 11.884], [6.625, 10.201, 10.565], [6.163, 3.412, 6.565], [1.375, 8.033, 5.562], [6.404, 2.214, 15.572], [6.671, 6.715, 10.197], [10.376, 7.468, 12.289], [8.824, 4.387, 7.383], [4.91, 5.638, 11.867], [6.911, 2.624, 12.202], [7.292, 1.156, 8.208], [0.984, 5.516, 11.002], [5.41, 6.345, 6.072], [4.058, 7.133, 9.913], [6.736, 7.254, 5.762], [0.521, 9.998, 10.496], [0.376, 8.959, 7.813], [8.032, 5.595, 8.063], [9.531, 3.603, 8.624], [0.558, 3.048, 8.646], [3.46, 4.846, 8.644], [6.916, 9.828, 6.361], [5.558, 3.322, 12.757], [6.907, 2.288, 10.633], [0.179, 8.973, 6.215], [4.008, 6.889, 5.378], [3.392, 2.081, 8.666], [5.607, 4.732, 5.748], [1.378, 4.021, 11.465], [7.649, 8.38, 6.553], [3.836, 6.4, 8.521], [9.908, 4.815, 6.243], [5.872, 1.86, 6.099], [9.78, 0.155, 11.217], [5.21, 6.528, 7.67], [1.25, 7.729, 9.903], [9.671, 2.701, 12.977], [7.77, 8.082, 8.164], [5.254, 6.967, 11.013], [9.258, 6.83, 10.023], [9.162, 8.438, 5.916], [3.307, 0.58, 8.043], [7.88, 6.797, 9.135], [10.107, 1.31, 12.27], [0.386, 3.721, 12.696], [0.934, 4.253, 6.137], [2.837, 4.0, 12.149], [4.21, 3.451, 8.93], [7.331, 0.922, 9.832], [8.005, 0.01, 15.134], [1.128, 9.198, 9.23], [6.764, 0.929, 14.703], [0.987, 2.714, 5.516], [4.591, 3.416, 10.459], [1.383, 4.032, 7.667], [1.86, 5.415, 5.504], [4.829, 0.07, 7.792], [1.141, 3.06, 10.167], [8.934, 0.783, 10.037], [2.594, 0.757, 6.588], [7.766, 3.491, 6.584], [8.302, 3.427, 12.493], [0.278, 0.039, 5.708], [2.464, 6.873, 5.974], [5.238, 8.171, 12.02], [0.528, 1.597, 7.897], [0.191, 6.874, 10.742], [1.073, 1.298, 6.367], [7.321, 3.51, 18.538], [8.072, 8.476, 17.018], [3.278, 4.984, 19.182], [2.193, 8.309, 22.802], [0.723, 8.312, 21.408], [3.87, 2.42, 17.035], [8.694, 8.32, 21.201], [2.195, 1.307, 22.801], [0.441, 2.424, 18.137], [2.936, 2.175, 14.968], [7.105, 1.259, 13.089], [1.048, 10.06, 23.222], [10.197, 9.834, 19.607], [2.194, 4.805, 22.799], [10.111, 3.058, 21.686], [5.904, 7.66, 15.106], [7.448, 4.81, 22.786], [3.492, 6.558, 23.171], [4.857, 6.559, 21.696], [4.86, 6.139, 15.916], [3.491, 10.058, 23.177], [10.072, 8.072, 15.17], [7.492, 9.999, 19.365], [1.984, 9.356, 18.899], [8.694, 1.309, 21.204], [9.766, 3.15, 19.534], [0.726, 4.808, 21.403], [4.855, 10.059, 21.698], [4.353, 9.081, 15.414], [4.155, 7.858, 17.057], [9.304, 1.083, 17.684], [4.599, 6.478, 19.605], [3.44, 8.313, 21.216], [8.134, 7.685, 13.289], [1.629, 4.226, 18.021], [4.449, 3.172, 19.54], [9.913, 6.567, 19.539], [5.97, 8.31, 21.402], [4.858, 3.058, 21.695], [2.546, 3.976, 15.986], [0.065, 8.61, 17.729], [5.972, 1.307, 21.409], [5.996, 1.453, 18.213], [10.113, 6.559, 21.684], [8.479, 8.331, 19.056], [8.745, 6.562, 23.154], [6.301, 10.057, 23.22], [7.447, 8.31, 22.787], [8.698, 4.811, 21.201], [9.513, 9.758, 16.202], [1.047, 3.059, 23.222], [8.743, 10.062, 23.164], [3.444, 1.306, 21.215], [0.329, 0.577, 15.431], [5.862, 3.276, 17.197], [4.169, 4.812, 17.34], [7.449, 1.308, 22.792], [10.109, 10.062, 21.689], [3.492, 3.055, 23.171], [3.935, 1.285, 18.962], [7.864, 1.363, 19.096], [5.972, 4.81, 21.401], [6.302, 3.063, 23.217], [1.05, 6.556, 23.217], [7.302, 6.73, 19.16], [8.742, 3.061, 23.157], [3.602, 8.199, 19.051], [3.444, 4.805, 21.215], [8.408, 5.159, 19.055], [0.726, 1.31, 21.406], [6.303, 6.561, 23.215], [4.558, 9.971, 19.546], [2.208, 6.662, 18.896], [6.708, 9.437, 12.553], [9.093, 5.63, 17.185], [9.006, 9.447, 12.057], [0.662, 9.304, 18.802], [7.972, 6.886, 15.651], [3.474, 1.516, 16.003], [6.523, 5.144, 16.203], [0.558, 6.372, 17.598], [3.636, 0.212, 16.354], [3.771, 5.006, 14.769], [1.211, 7.171, 14.236], [9.163, 8.16, 12.606], [9.57, 2.418, 14.54], [1.376, 5.696, 15.68], [0.687, 2.833, 16.132], [0.065, 1.888, 15.334], [1.975, 1.492, 18.714], [5.568, -0.146, 14.343], [2.912, 8.264, 14.464]]}, "run_times": ["melt and quench of 2 cells with the learned potential PET-MAD, 64 runs (164 atoms): 3,859 to 5,714 s each on 4 vCPUs (AMD EPYC, Intel Xeon).", "r²SCAN relaxation, 127 runs (164 atoms): 118 to 786 s each on 16 vCPUs (AMD EPYC, Intel Xeon).", "HSE06 single point, 4 runs (164 atoms): 453 to 815 s each on 16 vCPUs (AMD EPYC, Intel Xeon)."]}